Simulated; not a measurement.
{"formula": "Pb2NpO5", "space_group": "Immm", "property": "magnetic ordering temperature, exchange couplings and magnons", "method": {"name": "r²SCAN+U (U = 1 eV on Np) fit to collinear orders' energies, with a classical Monte Carlo", "program": "The DFT code and UppASD 6.0.2", "known_error": "Our tests had too few crystals with such spins to give its error."}, "notes": ["The couplings are from the energies of collinear orders, with the relaxed crystal held. 16 runs were made, in cells of up to 32 atoms. The k-meshes have 24 to 45 points.", "The Curie–Weiss temperature is much rougher than an ordering temperature, and can have the wrong sign where couplings compete.", "With the same couplings, quantum spins S would have mean-field and Curie–Weiss temperatures (S + 1)/S times as large as these classical ones.", "With a U the couplings and magnons may still be too strong. Classical spins order too low, which can hide that in the temperature.", "The remaining notes are on the crystal's structure and ground state.", "The ground state's moments on neptunium are the spins alone, without the orbital moments that spin–orbit coupling brings. The real moments on neptunium, and their order, may be quite different, or they may vanish.", "With spin–orbit coupling a gap in r²SCAN+U is usually too narrow, so it needn't be nearer the real one than the gap without.", "r²SCAN+U can choose the wrong magnetic order, or give one to a crystal that really has none."], "caution": "Some of these results are doubtful; see the notes after them.", "values": {"neel_temperature_K": null}, "structure": {"cell": {"a": 4.24, "b": 5.873, "c": 10.538}, "sites": [["Pb", "4i", 0, 0, 0.3289], ["Np", "2a", 0, 0, 0], ["O", "2b", 0, 0.5, 0.5], ["O", "8l", 0, 0.2354, 0.1433]], "relaxed_in": "r²SCAN+U (U = 1 eV on Np)", "starting_structure": "a calculated one from the Alexandria database"}, "ground_state": {"method": "r²SCAN+U", "program": "dft", "energy_above_hull_meV_per_atom": 6, "magnetic_order": "antiferromagnetic"}, "notes_on_the_results": {"notes": ["Because of the f moments of Np, none of the figures below is given as a value.", "They are fitted to E = −Σ J e·e over pairs of unit vectors, so a positive J favours parallel spins. There are 5 couplings, out to 8.5 Å, which take in those of longer bonds. Of the couplings, 1 is too small to tell from none, and taken as none. The fit misses the energies by 0.00 meV per spin, where those energies span 8.3 meV per spin. The spins are Np 1.0 μB, by the orders' net moments. Spin–orbit coupling is left out, and the functional describes the f moments of Np badly, so what follows may be far from the truth.", "The chief couplings in meV, each with the first atom's number of such neighbours and how their spins lie: Np–Np −3.98 (2 at 4.24 Å, opposed), −0.10 (2 at 5.87 Å, opposed), +0.04 (8 at 6.39 Å, half opposed), −0.01 (2 at 8.48 Å, parallel).", "All of one atom's couplings add up to: Np +8.14 meV. In such a sum each counts as positive where it favours this order. In the model, parallel spins lie 8.0 meV per spin above this order, with the structure held.", "In the model this order is stable against every small turn, so no spiral, canting or other order lies lower.", "In a classical Monte Carlo (UppASD) it orders at 4.7 K, against 31 K in mean field. In one direction its order has next to no stiffness, since its layers or chains are hardly coupled or since couplings cancel, and a lone layer or chain of such spins never quite orders. So the Monte Carlo's figure is only an estimate: the temperature at which the order spreads across the finite sample that was simulated, or across one of its layers. Whether and where the real crystal orders would depend on its anisotropy and on quantum fluctuations, which are left out. The Curie–Weiss temperature is −30 K for these classical spins.", "Magnons, by UppASD's linear spin-wave theory without anisotropy: their band is 17 meV wide, and long waves travel at 10 km/s in the fastest direction. The long waves' speed in the slowest direction couldn't be settled."]}, "run_times": {"this_property": ["r²SCAN+U single point, 8 runs (16 atoms, spin-polarised): from 39 s to 82 s (both of those: 45 k-points) on 4 vCPUs (Intel Xeon), summing to 8.0 min.", "r²SCAN+U single point, 8 runs (32 atoms, spin-polarised): from 33 s (25 k-points) to 81 s (24 k-points) on 16 vCPUs (Intel Xeon), summing to 7.0 min.", "UppASD, classical Heisenberg Monte Carlo temperature scan with the model's ground state and spin waves (2 spins and 14 couplings per cell, supercells of some thousands of spins): 14 s on 16 vCPUs (Intel Xeon).", "Together these used 2.5 vCPU-hours."]}}